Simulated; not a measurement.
{"formula": "C6H6Cl2KNO3S", "space_group": "P2_1/c", "property": "Bader charges", "method": {"name": "r²SCAN+rVV10, with Bader's analysis of the density", "program": "our DFT code", "known_error": "In our tests on over 100 crystals, our DFT code's and VASP's mean charges of an element differed by 0.01 e in the median, and by about 0.3 e at most, in perchlorates, where our DFT code's match a calculation with all the electrons."}, "notes": ["Sites are numbered by element in the order of the structure's list, and are given only where an element's atoms differ by 0.05 e or more.", "A Bader charge is not an oxidation state: in a salt it's usually smaller, and in an alloy it also counts how the atoms share the space.", "Our own script averages the atoms' charges, and gives any maximum of the density on a bond between two like atoms of a non-metal or metalloid to those atoms.", "The remaining notes are on the crystal's structure and ground state.", "The gap in r²SCAN+rVV10 is typically 20 to 30% too narrow, by our tests."], "structure": {"cell": {"a": 15.338, "b": 9.75, "c": 6.674, "beta": 100.08}, "sites": [["K", "4e", 0.0615, 0.1112, 0.3766], ["C", "4e", 0.2687, 0.055, 0.8824], ["C", "4e", 0.3046, 0.5595, 0.3019], ["C", "4e", 0.3149, 0.1779, 0.9104], ["C", "4e", 0.3881, 0.551, 0.2501], ["C", "4e", 0.3989, 0.1867, 0.8603], ["C", "4e", 0.4347, 0.0719, 0.7824], ["O", "4e", 0.0516, 0.7001, 0.8651], ["O", "4e", 0.0995, 0.0045, 0.7707], ["O", "4e", 0.1476, 0.1701, 0.0486], ["N", "4e", 0.1631, 0.5903, 0.5964], ["H", "4e", 0.0786, 0.6653, 0.7533], ["H", "4e", 0.0981, 0.7568, 0.9427], ["H", "4e", 0.2683, 0.6554, 0.2826], ["H", "4e", 0.2856, 0.2662, 0.971], ["H", "4e", 0.4174, 0.6395, 0.1901], ["H", "4e", 0.4358, 0.2182, 0.3818], ["S", "4e", 0.1629, 0.0404, 0.9518], ["Cl", "4e", 0.2407, 0.5647, 0.8216], ["Cl", "4e", 0.4586, 0.5804, 0.7703]], "relaxed_in": "r²SCAN+rVV10", "starting_structure": "a measured one from the Crystallography Open Database"}, "values": {"mean_charges_e": {"K": 0.89, "C": -0.02, "O": -1.35, "N": -1.17, "H": 0.26, "S": 3.16, "Cl": -0.15}, "charges_of_unlike_sites_e": {"C1": -0.19, "C2": 0.0, "C3": 0.01, "C4": 0.02, "C5": 0.02, "C6": 0.03, "O1": -1.24, "O2": -1.39, "O3": -1.41, "H1": 0.6, "H2": 0.61, "H3": 0.1, "H4": 0.1, "H5": 0.09, "H6": 0.09, "Cl1": -0.06, "Cl2": -0.24}, "mean_basin_volumes_Å3": {"K": 19.1, "C": 10.6, "O": 18.0, "N": 15.3, "H": 4.9, "S": 5.6, "Cl": 28.5}}, "ground_state": {"method": "r²SCAN+rVV10", "program": "our DFT code", "energy_above_hull_meV_per_atom": 356, "magnetic_order": "none"}, "notes_on_the_results": {"notes": ["The remaining notes are on the crystal's structure and ground state.", "Its volume ends 6% smaller than in the measured structure from which it began. The calculation leaves out thermal and zero-point expansion."]}, "run_times": {"this_property": ["Our DFT code, r²SCAN+rVV10 single point with Bader charges (80 atoms, 40 k-points): 53 s on 16 vCPUs (AMD EPYC)."]}}